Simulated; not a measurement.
{"formula": "Ca2CrNi3P4", "space_group": "P-4m2", "property": "plasma frequency and Fermi velocity", "method": {"name": "r²SCAN", "program": "The DFT code and BoltzTraP2 26.3.1", "known_error": "In our tests on 28 metals, its plasma frequencies missed the measured ones by 13% in the median and were mostly too high, most of all in the magnets Fe and FeSn, at 1.7 and 2.6 times the measured."}, "notes": ["BoltzTraP2 interpolated the bands from 2256 irreducible k-points. The sums over the Fermi surface are at 300 K, without spin–orbit coupling. The plasma frequency is Drude's, unscreened. All electrons are taken to have one mean free path λ, which isn't calculated. Correlations that make electrons heavier are left out.", "These are the figures of the magnetic order that is given, and can change much with that order.", "The remaining notes are on the crystal's structure and ground state.", "r²SCAN puts the magnetic metals Cr, Fe and Co too low in energy beside many of their compounds, so one that has been made can seem unstable, most of all where that element is among its competing phases.", "r²SCAN can give a metal moments that are too large, or that the real one lacks, and can choose the wrong order."], "values": {"plasma_frequency_eV": 3.08, "rms_fermi_velocity_1e5_m_per_s": 3.86, "resistivity_times_mean_free_path_1e-16_ohm_m2": 24.6, "lowest_plasma_frequency_eV": 1.91, "highest_plasma_frequency_eV": 3.53, "resistivity_times_mean_free_path_along_best_axis_1e-16_ohm_m2": 19.6, "resistivity_times_mean_free_path_along_worst_axis_1e-16_ohm_m2": 49.1, "spin_polarisation_of_current_percent": 11}, "structure": {"cell": {"a": 3.958, "c": 9.491}, "sites": [["Ca", "2g", 0, 0.5, 0.2627], ["Cr", "1a", 0, 0, 0], ["Ni", "1b", 0.5, 0.5, 0], ["Ni", "2g", 0, 0.5, 0.6137], ["P", "1c", 0.5, 0.5, 0.5], ["P", "1d", 0, 0, 0.5], ["P", "2g", 0, 0.5, 0.8582]], "relaxed_in": "r²SCAN", "starting_structure": "a calculated one from the Alexandria database"}, "ground_state": {"method": "r²SCAN", "program": "dft", "energy_above_hull_meV_per_atom": 47, "magnetic_order": "ferrimagnetic"}, "notes_on_the_results": {"notes": ["The plasma frequency is 3.53 eV in the ab plane and 1.91 along c, with a root mean square of 3.08.", "The resistivity times λ is 19.6 × 10⁻¹⁶ Ω m² in the ab plane and 49.1 along c, with a harmonic mean of 24.6.", "The mean plasma frequency is 2.30 eV for the majority spin and 2.05 eV for the minority spin, which add in squares. In these sums the two spins have 0.27 and 0.10 states per eV and atom, with root-mean-square velocities of 3.35 and 5.00 × 10⁵ m/s. With one relaxation time, the current's spin polarisation is 11%, in favour of the majority spin."]}, "run_times": {"this_property": ["r²SCAN single point with band energies, 13 runs (10 atoms, 1,024 k-points, spin-polarised): from 25 s (bands at 60 k-points) to 61 s (bands at 320 k-points) on 16 vCPUs (AMD EPYC), summing to 9.2 min.", "BoltzTraP2, band interpolation and Boltzmann transport, 5 runs (10 atoms): from 5 s (12 bands, 60 irreducible k-points) to 50 s (12 bands, 2,256 irreducible k-points) on 4 vCPUs (AMD EPYC), summing to 83 s.", "Together these used 2.5 vCPU-hours."]}}